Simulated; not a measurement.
{"formula": "C9H5CrNO4", "space_group": "P2_1/c", "property": "point defect", "of": {"defect": "N vacancy"}, "method": {"name": "r²SCAN+rVV10 supercell at one k-point, searched from several starting structures in PBEsol, corrected for its size, and set against HSE06's band edges", "program": "VASP 6.6.1, with our DFT code for the band edges and the permittivity, our DFT code for the search for higher spins, and pydefect 0.10.1 for the correction", "known_error": "Seven anion vacancies' levels were 0.6 eV from measured ones on average; formation energies were 0.5 eV off for Schottky and Frenkel pairs, nearly all in halides, and a like calculation of neutral oxygen vacancies was 0.8 eV off."}, "notes": ["Charges from +3 to −1 were calculated, in a supercell of 160 atoms whose images lie 11.8 Å apart. There, at one mean-value k-point, away from Γ, VASP relaxed 15 defect structures with PBEsol, and then, with r²SCAN+rVV10, the best at each charge that the defect held. A relaxation stops, often at its first step in the second functional, once it is predicted to gain under 4 meV more in the first or 8 meV in the second, and that gain is counted. One that runs out of steps may have up to 50 meV left. The size correction (after Kumagai and Oba) uses a static permittivity of 3.4 to 5.1 by axis.", "Only the nearest neighbours are listed, so longer bonds may be left out. In such a compound of Cr, HSE06's gap may be too wide as well as too narrow, and the levels' depths err with it. The edges' error also passes into the formation energies of charged states, and of those with a shallow or localised carrier."], "caution": "Some of these results are doubtful; see the notes after them.", "values": {"host_band_gap_eV": 2.69, "stable_charges": null, "transition_levels": [{"charges": "0/-1", "above_valence_band_eV": 1.56, "below_conduction_band_eV": 1.14}], "formation_energy_with_fermi_level_at_valence_band_top_eV": {"0": 2.19, "-1": 3.75}, "formation_energy_with_fermi_level_in_mid_gap_eV": 2.19, "growth_for_these_energies": {"chemical_potentials_from_elements_at_0_K_eV": {"N": -0.3}, "in_equilibrium_with": ["the phases into which the crystal would decompose, in its place", "elemental C", "solid NH₄CH₂O₂N from the Materials Project", "solid NH₄HCO₃ from the Materials Project", "solid (NH₄)₄(CO₃)(HCO₃)₂·H₂O from the Materials Project"]}, "unpaired_electrons": {"0": 1, "-1": 0}, "capture_of_a_carrier": {"charge_before": -1, "captures": "hole", "zero_phonon_line_eV": 1.56, "relaxation_energy_eV": null, "mean_phonon_energy_meV": null, "huang_rhys_factor": null, "classical_barrier_to_nonradiative_capture_eV": null, "emission_peak_if_radiative_eV": null, "emission_width_at_300_K_eV": null}}, "structure": {"cell": {"a": 8.034, "b": 8.649, "c": 12.199, "beta": 91.98}, "sites": [["N", "4e", 0.229, 0.0442, 0.4038], ["H", "4e", 0.0557, 0.6007, 0.828], ["H", "4e", 0.1303, 0.6673, 0.5582], ["H", "4e", 0.1807, 0.5813, 0.1518], ["H", "4e", 0.1619, 0.1018, 1.0066], ["H", "4e", 0.4654, 0.1627, 0.9863], ["Cr", "4e", 0.4415, 0.5935, 0.8856], ["C", "4e", 0.0283, 0.7469, 0.5693], ["C", "4e", 0.0574, 0.6123, 0.1215], ["C", "4e", 0.074, 0.0108, 0.367], ["C", "4e", 0.1318, 0.2107, 0.9672], ["C", "4e", 0.2584, 0.1826, 0.4509], ["C", "4e", 0.3331, 0.7257, 0.3613], ["C", "4e", 0.3653, 0.1656, 0.6706], ["C", "4e", 0.3974, 0.5524, 0.7389], ["C", "4e", 0.4325, 0.2154, 0.48], ["O", "4e", 0.2458, 0.211, 0.7103], ["O", "4e", 0.2647, 0.6081, 0.3498], ["O", "4e", 0.3665, 0.5343, 0.6466], ["O", "4e", 0.4533, 0.6182, 0.0543]], "relaxed_in": "r²SCAN+rVV10", "starting_structure": "a measured one from the Crystallography Open Database"}, "ground_state": {"method": "r²SCAN+rVV10", "program": "our DFT code", "energy_above_hull_meV_per_atom": 393, "magnetic_order": "none"}, "notes_on_the_results": {"notes": ["Aligned by the mean electrostatic potential, HSE06's valence-band top lies 0.54 eV below r²SCAN+rVV10's, and its conduction-band bottom 0.43 eV above r²SCAN+rVV10's, whose gap is 1.73 eV with the supercell's settings. Unless it is said below, a deep level stays put while those edges move, so its depth changes by that edge's shift.", "It isn't known whether the defect can turn positive.", "At a charge of 0, with one unpaired electron and 72% of the atoms' spin on one Cr, one H atom nearby moves 2.2 Å, into the empty site, and then has 1 C at 1.10 Å, while 2 other H atoms move 1.2 to 1.6 Å, and two C have formed a bond of 1.46 Å. At a charge of −1, one H atom nearby moves 2.2 Å, into the empty site, and then has 1 C at 1.10 Å, while 2 other H atoms move 1.3 to 1.6 Å, and two C have formed a bond of 1.45 Å.", "By these energies the crystal can't form from H₂, N₂ and O₂ at 1000 K and 1 bar (−0.71 eV for H, −1.03 eV for N and −1.10 eV for O), so, of the growths that its competing phases allow, the one that needs the least of those gases is taken, whether or not it is the best. These energies put the crystal 393 meV per atom above its competing phases of other formulas, so it is taken as level with them, which narrows the chemical potentials' range or fixes them.", "Where a closed shell's last filled and first empty orbitals lay close in energy and were at least partly localised, our DFT code relaxed it in r²SCAN+rVV10 both without spin and as a triplet. For the charge of +1, where they lay 0.03 eV apart, the triplet puts a hole into the valence band, and so isn't counted as a state of the defect; its total energy is 0.34 eV lower than the closed shell's. With the true, wider gap the defect might hold such a triplet, so the spin at +1 is unsure in r²SCAN+rVV10. No state with opposed spins and no net moment was sought.", "For the charge of +1 the higher spin is passed over only for how its spread carriers are counted. With the true, wider gap the defect might hold them otherwise than in r²SCAN+rVV10, and that spin might then be the lower. So the energy at a charge of +1 turns on that, and isn't settled. That leaves the list of stable charges unsettled.", "At a charge of −1 the defect can capture a hole from the valence-band top, which frees 1.56 eV. The energy that the atoms then give to phonons is uncertain, since before they move the captured carrier may lie partly in a band, so it isn't given, and nor is what follows from it. Any error in HSE06's gap passes into these energies. The hole is taken from its band's edge, though by this method it first traps itself in this crystal, by 0.24 eV, which would lower the zero-phonon line by as much.", "This method gives each carrier all of its band edge's move from r²SCAN to HSE06, or none of it, though a carrier may really take a part. Carriers that several atoms near the defect share are given none, which may leave the calculated state too low at a charge of +1 and 0. So the energy at a charge of +1 turns on that, and isn't settled.", "These numbers aren't settled, and are only for information. The charges that came out stable are 0 and −1. With the Fermi level at the valence-band top, the formation energy came out at 2.27 eV at a charge of +1.", "No growth is in equilibrium with so unstable a crystal. Its own atoms' chemical potentials are on average 0.39 eV higher than those that are used, and one element's may be many times that, which would shift the formation energies, but not the levels.", "The remaining notes are on the crystal's structure and ground state.", "Its volume ends 8% smaller than in the measured structure from which it began. The calculation leaves out thermal and zero-point expansion.", "In our tests on crystals of molecules, so narrow a gap in r²SCAN+rVV10 was typically 25 to 40% narrower than HSE06's."]}, "run_times": {"this_property": ["Our DFT code, r²SCAN single point, 2 runs (80 atoms): 8 s (12 k-points) and 38 s (60 k-points) on 16 vCPUs.", "Our DFT code, r²SCAN single point with band energies, 3 runs (80 atoms): from 21 s (12 k-points, bands at 29 k-points) to 40 s (12 k-points, bands at 81 k-points) on 16 vCPUs, summing to 89 s.", "Our DFT code, HSE06 single point with band energies (80 atoms, 12 k-points, bands at 1 k-point): 5.1 min on 32 vCPUs (Intel Xeon).", "Our DFT code, r²SCAN DFPT Γ-point phonons, permittivity and Born charges with their ground state (80 atoms, 24 k-points, further k-points of its own for the field's response): 14 min on 16 vCPUs (Intel Xeon).", "pydefect, finite-size charge corrections, 22 runs: 2 to 5 s each on 4 vCPUs, summing to 59 s.", "Our DFT code, r²SCAN+rVV10 relaxation of a supercell's atoms, to compare its spins (159 atoms, 1 k-point, 4 steps): 4.5 min on 4 vCPUs (Intel Xeon).", "Our DFT code, r²SCAN+rVV10 relaxation of a supercell's atoms, to compare its spins (159 atoms, 1 k-point, spin-polarised, 8 steps): 6.4 min on 16 vCPUs (Intel Xeon).", "Its runs, timed or not, include those on the perfect crystal, and any on an element, but not those behind its hull of competing phases."]}}